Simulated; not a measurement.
{"formula": "Sr2RhIr3As4", "space_group": "P-4m2", "property": "orbital make-up of the electronic states", "method": {"name": "r²SCAN, with Löwdin's projections of the states", "program": "our DFT code", "known_error": "In our tests on 61 crystals, our DFT code and VASP agreed within 0.05 eV on a centre and 1 point on a share nine times in ten, but another choice of orbitals often changes a share by 10 to 60% of itself, and typically moves a centre by 0.1 eV, or by 0.3 for an early metal's d and 0.7 for a metal's p."}, "notes": ["Our DFT code projects the states on free atoms' orbitals, made orthogonal by Löwdin's method, and our own script averages over energy, so counts and shares are approximate.", "A shell's centre is the mean energy of the middle 80% of its filled states, over all its element's atoms, and its marks are the means around their 10% and 90% points. Its count includes its share of the bonds, so a formally empty shell has one too.", "Energies are from the Fermi level, and states are counted down to −12 eV, or −17 for As 4s and As 4p. A shell may have gaps between its marks, so its centre is a mean and needn't be a level. Weight in a distant band can pull a mark far out, and the centre too.", "Densities of states are of both spins, and are converged to about 5%, except beside narrow peaks and in dips. Those at the Fermi level are averaged over about 0.1 eV, so beside a steep edge they take in its tail.", "The rest of the states lies in shells that aren't named, such as most elements' outer s, or in no orbital, as between the atoms. Most metals' empty p shells aren't projected on, so their neighbours' counts and shares take in part of that weight.", "The empty d shell of Sr is projected on for the shares, and not for the counts.", "The d shell of Sr is wide enough to take in part of the neighbours' states, so its weight at the Fermi level can be too high.", "These states are calculated without spin–orbit coupling, which would split Ir 5d."], "caution": "The crystal's structure or ground state is in some doubt; see the notes after the results.", "structure": {"cell": {"a": 4.357, "c": 9.911}, "sites": [["Sr", "2g", 0, 0.5, 0.257], ["Rh", "1a", 0, 0, 0], ["Ir", "1b", 0.5, 0.5, 0], ["Ir", "2g", 0, 0.5, 0.6159], ["As", "1c", 0.5, 0.5, 0.5], ["As", "1d", 0, 0, 0.5], ["As", "2g", 0, 0.5, 0.867]], "relaxed_in": "r²SCAN", "starting_structure": "a calculated one from the Alexandria database"}, "values": {"filled_shells": {"Rh 4d": {"electrons_per_atom": 8.3, "centre_eV": -2.76, "lower_mark_eV": -4.9, "upper_mark_eV": -1.2}, "Ir 5d": {"electrons_per_atom": 8.1, "centre_eV": -3.07, "lower_mark_eV": -5.5, "upper_mark_eV": -1.1}, "As 4s": {"electrons_per_atom": 1.6, "centre_eV": -12.09, "lower_mark_eV": -13.2, "upper_mark_eV": -6.6}, "As 4p": {"electrons_per_atom": 3.6, "centre_eV": -4.52, "lower_mark_eV": -6.6, "upper_mark_eV": -0.9}}, "states_at_the_fermi_level_per_eV_per_atom": 0.42, "mean_states_per_eV_per_atom_in_ranges_from_the_fermi_level": {"−1.5 to 0 eV": 0.55, "−0.3 to 0 eV": 0.44, "0 to 0.3 eV": 0.46, "0 to 1.5 eV": 0.43}, "shares_at_the_fermi_level_percent": {"Ir 5d": 33, "As 4p": 28, "Rh 4d": 17, "Sr 4d": 14, "As 4s": 2, "the rest": 6}, "states_at_the_fermi_level_per_eV_per_atom_of_its_element": {"Sr 4d": 0.29, "Rh 4d": 0.74, "Ir 5d": 0.46, "As 4s": 0.02, "As 4p": 0.3}}, "ground_state": {"method": "r²SCAN", "program": "our DFT code", "energy_above_hull_meV_per_atom": 43, "magnetic_order": "ferromagnetic", "kind_of_order_is_decided_in_this_method": false}, "notes_on_the_results": {"notes": ["Within 1.5 eV of the Fermi level the density of states, per eV and atom and averaged over about 0.1 eV, is highest (0.68) at −1.30 eV. Within 1.5 eV of the Fermi level it is lowest (0.21) at +1.40 eV.", "The remaining notes are on the crystal's structure and ground state.", "The magnetic order is undecided, since the lowest states are too close to rank with confidence. DFT often gives a metal weak moments that the real one lacks, so this one's may not be real."]}, "run_times": {"this_property": ["Our DFT code, r²SCAN single point with density of states, 2 runs (10 atoms, 256 k-points, 1,575-point k-mesh for the density of states, spin-polarised): 68 to 75 s each on 16 vCPUs (AMD EPYC).", "Of these, the runs added for the analysis of the shells (methods run: r²SCAN) used 20 vCPU-minutes.", "Of these, the runs added for the analysis of the Fermi level (methods run: r²SCAN) used 18 vCPU-minutes.", "A calculation may also rest on runs that weren't added for it."]}}